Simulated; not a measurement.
{"formula": "Li6CuO4", "space_group": "P4_2/nmc", "property": "effective masses", "method": {"name": "r²SCAN without spin–orbit coupling or phonons, as the bare bands' conductivity masses, averaged over each edge's carriers at 300 K", "program": "The DFT code and BoltzTraP2 26.3.1"}, "notes": ["A carrier's mass is the harmonic mean over directions.", "The distance to the next band is the least at one k-point, among the states within 0.1 eV of the edge.", "A density-of-states mass is that of one band with both spins which would hold as many carriers.", "The moments are held in their order, which a real crystal may have lost at 300 K. Another order, even of nearly the same energy, can halve or double a heavy mass.", "Coordinates of k are in the reciprocal axes of the conventional cell.", "The remaining notes are on the crystal's structure and ground state.", "r²SCAN can choose the wrong magnetic order, or give one to a crystal that really has none."], "caution": "Some of these results are doubtful; see the notes after them.", "structure": {"origin_choice": 2, "cell": {"a": 6.543, "c": 4.522}, "sites": [["Li", "4d", 0.25, 0.25, 0.1861], ["Li", "8f", 0.5318, 0.4682, 0.25], ["Cu", "2a", 0.75, 0.25, 0.75], ["O", "8g", 0.25, 0.0172, 0.447]], "relaxed_in": "r²SCAN", "starting_structure": "a calculated one from the Materials Project"}, "values": {"electron_mass_mₑ": 13, "electron_masses_by_direction_mₑ": {"in the ab plane": 30, "along c": 6.2}, "electron_density_of_states_mass_mₑ": 8.4, "effective_density_of_conduction_states_at_300_K_per_cm3": 6.1e+20, "conduction_bottom_at": "Γ", "distance_to_the_next_conduction_band_of_its_spin_eV": 0.0, "distance_to_the_conduction_bottom_of_the_other_spin_eV": 2.74, "hole_mass_mₑ": 3.8, "hole_masses_by_direction_mₑ": {"in the ab plane": 2.6, "along c": 35}, "hole_density_of_states_mass_mₑ": 13, "effective_density_of_valence_states_at_300_K_per_cm3": 1.2e+21, "valence_top_at": "near k = (0, 0, 0.3)", "distance_to_the_next_valence_band_of_its_spin_eV": 0.0, "distance_to_the_valence_top_of_the_other_spin_eV": 0.36}, "ground_state": {"method": "r²SCAN", "program": "dft", "energy_above_hull_meV_per_atom": 55, "magnetic_order": "ferromagnetic", "kind_of_order_is_decided_in_this_method": false}, "notes_on_the_results": {"notes": ["The valence band comes within 0.02 eV of its top at a point near k = (0.16, 0, 0.28) too.", "Two bands of one spin meet at the valence top, to within 5 meV.", "HSE06 puts the conduction bottom near k = (0.2, 0, 0), so the electrons' masses may differ from these.", "HSE06 puts the valence top near k = (0.2, 0, 0), so the holes' masses may differ from these.", "The gap of these bands, 0.94 eV, is well under HSE06's, 3.27, but HSE06 can overstate the gaps of such compounds, so either may be the nearer.", "The remaining notes are on the crystal's structure and ground state.", "The magnetic order is undecided, since the lowest states are too close to rank with confidence.", "The gap depends on the order: in r²SCAN and on the same k-points, another state, with opposed spins and no net moment, has a gap that is 0.09 eV wider.", "Without a U, the gap in r²SCAN of a compound with moments on an open d shell can be several times too narrow."], "on_the_method": {"known_error": "We have no test on magnets or on bands as narrow as its electrons' and holes', whose masses depend strongly on the functional, and whose real carriers often hop as small polarons."}}, "run_times": {"this_property": ["r²SCAN single point with band energies, 6 runs (22 atoms, 192 k-points, spin-polarised): from 9 s (bands at 1 k-point) to 36 s (bands at 320 k-points) on 16 vCPUs (Intel Xeon), summing to 2.2 min.", "BoltzTraP2, band interpolation and Boltzmann transport (22 atoms, 11 bands, 490 irreducible k-points): 7 s on 4 vCPUs (AMD EPYC).", "Together these used 36 vCPU-minutes."]}}